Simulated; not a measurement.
{"material": "amorphous Si₄₅C₂₃H₂₁N₁₁ at 2.408 g/cm³", "nominal_atomic_percent": {"C": 23.0, "H": 21.0, "N": 11.0, "Si": 45.0}, "how_its_cells_were_made": "Learned potentials (NEPs) cooled 6 melts of about 119 atoms (starting temperature 3300 to 4000 K) at 8.7 to 120 K/ps, at the stated density. Of several coolings of each, the amorphous one of lowest energy was annealed by the learned potential PET-MAD. The amorphous ones were 6 from the NEP fitted to PBEsol. VASP, in r²SCAN+rVV10 without spin, then relaxed each glass's atoms at 0 K. Springs hindered gas molecules from forming while it was hot. The density is an input. So fast a quench leaves far more dangling bonds than a real film has, and the composition may really crystallise or unmix.", "cell": "Number 4 of 6. One cell's values scatter about the glass's.", "atoms_in_the_cell": {"C": 27, "H": 25, "N": 13, "Si": 53}, "structure": {"method": "A learned potential's quench, last relaxed in r²SCAN+rVV10 by our DFT code.", "cubic_cell_side_angstrom": 11.168, "positions_angstrom": {"C": [[8.02, 7.22, 8.63], [6.88, 10.55, 7.04], [0.57, 10.35, 9.27], [0.94, 0.96, 2.46], [5.73, 9.39, 9.69], [5.94, 1.95, 0.29], [5.44, 7.86, 7.15], [3.64, 11.0, 8.02], [4.03, 5.92, 5.28], [2.97, 8.25, 8.96], [3.84, 7.53, 0.43], [1.28, 4.61, 4.19], [9.66, 5.34, 2.71], [1.35, 6.02, 7.14], [1.1, 6.67, 1.81], [6.79, 5.62, 1.08], [10.22, 5.06, 8.98], [7.01, 5.67, 4.42], [2.03, 5.27, 10.26], [2.64, 8.68, 6.08], [10.69, 9.34, 1.64], [2.63, 9.03, 2.98], [5.49, 9.62, 1.66], [7.97, 7.99, 2.57], [5.46, 8.58, 4.53], [3.35, 10.71, 10.92], [9.97, 4.85, 5.72]], "H": [[6.93, 3.41, 9.45], [5.63, 1.37, 5.56], [9.72, 10.47, 5.96], [7.7, 2.0, 6.66], [6.33, 0.89, 3.05], [8.47, 8.97, 5.21], [0.69, 2.93, 6.29], [10.93, 1.12, 7.29], [0.42, 10.55, 10.34], [1.53, 0.02, 6.38], [8.31, 3.36, 4.23], [3.67, 11.08, 5.3], [1.22, 3.58, 8.29], [9.63, 2.84, 7.53], [2.77, 3.77, 6.31], [2.92, 1.43, 4.25], [10.06, 7.85, 3.96], [7.75, 0.58, 4.74], [8.32, 10.58, 2.05], [4.49, 10.97, 3.74], [5.7, 3.71, 5.9], [7.91, 4.46, 7.58], [0.29, 3.07, 10.37], [3.75, 2.56, 7.39], [3.96, 4.39, 8.63]], "N": [[3.36, 2.33, 10.01], [8.12, 9.44, 0.04], [5.7, 1.26, 8.76], [9.59, 6.88, 0.22], [0.88, 7.87, 10.54], [9.72, 0.81, 0.39], [0.58, 9.94, 4.28], [7.92, 8.19, 5.62], [4.62, 4.59, 0.04], [0.58, 7.15, 4.71], [6.01, 3.45, 2.45], [5.4, 6.55, 9.45], [3.94, 1.47, 1.83]], "Si": [[6.81, 1.96, 9.87], [5.64, 1.79, 2.1], [2.87, 10.56, 6.41], [4.53, 9.6, 3.21], [6.08, 5.11, 2.85], [1.07, 10.21, 2.6], [10.65, 1.78, 1.55], [4.25, 7.71, 5.74], [2.47, 7.17, 10.37], [4.57, 9.42, 0.14], [2.39, 5.09, 5.77], [0.15, 8.49, 9.06], [6.39, 6.43, 7.99], [9.18, 1.55, 10.01], [6.38, 9.03, 6.14], [1.35, 5.01, 0.9], [5.22, 6.23, 11.15], [6.97, 0.91, 5.98], [9.35, 10.37, 0.84], [5.99, 3.8, 0.72], [2.86, 7.42, 2.06], [4.78, 8.07, 8.83], [8.48, 6.41, 1.53], [3.99, 1.63, 8.51], [10.41, 4.11, 1.37], [10.46, 0.32, 8.45], [7.55, 9.0, 9.62], [10.19, 10.61, 4.56], [3.96, 5.77, 3.36], [0.95, 4.98, 8.7], [8.7, 4.79, 4.3], [0.07, 3.51, 5.08], [5.52, 10.75, 8.41], [1.86, 7.81, 7.55], [10.63, 1.57, 3.78], [1.59, 8.59, 4.57], [3.49, 4.08, 10.01], [2.59, 10.18, 9.36], [2.59, 1.78, 2.84], [9.53, 8.89, 3.11], [9.1, 7.9, 7.14], [2.46, 4.07, 2.8], [8.6, 10.12, 7.89], [9.54, 6.73, 9.61], [7.14, 9.22, 1.49], [4.01, 1.22, 0.11], [10.08, 3.7, 10.3], [0.31, 6.02, 3.37], [10.96, 6.46, 6.13], [5.76, 5.2, 5.87], [7.02, 7.52, 4.13], [11.1, 7.7, 0.78], [9.38, 4.3, 7.44]]}}, "density": {"method": "It's an input.", "g_per_cm3": 2.41}, "pressure": {"method": "The static pressure at that density, in r²SCAN+rVV10 by our DFT code.", "known_error": "It was within 1.5 GPa of VASP's in 19 films. It depends on the quench, and isn't a prediction of a deposited film's stress.", "gpa": -2.2}, "thermal_conductivity": {"method": "Calculated by the harmonic theory of Allen and Feldman, in r²SCAN+rVV10 without spin, by our plane-wave PAW DFT code. That relaxed the cell's atoms again at its volume, to 0.003 eV/Å, and found its force constants by perturbation theory, at 500 eV and the k-point (¼, ¼, ¼). They were interpolated to 4×4×4 wavevectors, with the long-ranged forces of the Born charges. A mode's diffusivity sums its couplings to the others by the heat flux, and we gave that sum's delta function a Gaussian's standard deviation of 1.6 meV, which is four spacings of the lower half of the modes. The modes have Bose–Einstein statistics, and the structure is frozen at every temperature. Anharmonicity, the long free paths of sound waves, any electrons' heat and a film's interfaces are left out.", "known_error": "It failed its check, and can read far too low. For 17 films of silicon nitride, silicon and carbon at room temperature, it gave a median 0.7 of the measured value, and 0.4 to 1.0 for eight in ten. It told them apart no better than one constant does. Hydrogenated silicon came out at a third of the measured value, and a bulk diamond-like carbon at under a tenth. Three carbon films read 0.8 to 1.5 at room temperature, and 0.4 to 0.9 at 100 K.", "cautions": ["Some of these results are doubtful; see the notes after them."], "at_300_k_w_per_m_k": 0.92, "along_x_y_and_z_at_300_k_w_per_m_k": [0.977, 0.797, 0.988], "by_temperature_w_per_m_k": {"100 K": 0.396, "150 K": 0.598, "200 K": 0.742, "250 K": 0.845, "300 K": 0.92, "400 K": 1.02, "500 K": 1.07, "600 K": 1.11}, "notes_on_the_results": {"cautions": ["In this cell, halving or doubling the Gaussian changes the value at 100 K by 17%."]}}, "dielectric_response": {"method": "Perturbation theory in r²SCAN+rVV10 by our DFT code, on a shifted 2×2×2 mesh, with the ions' part from the harmonic modes at Γ. One soft mode can dominate that part in a cell.", "known_error": "These weren't checked against measurements, and defect levels in a quenched cell's gap can inflate them. In 16 cells the electronic constant was a median 7% above that of a method in VASP, and the static one 11%.", "electronic_dielectric_constant": 6.33, "static_dielectric_constant": 9.33, "mean_born_charges_e": {"C": -2.49, "H": -0.48, "N": -2.8, "Si": 2.18}}, "run_times": ["r²SCAN+rVV10 relaxation, perturbation theory with a field and Allen–Feldman sums in our DFT code (118 atoms): 737 s on 16 vCPUs (AMD EPYC)."]}